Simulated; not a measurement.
{"film": "amorphous InGaZnO₄", "defect": "one added H", "method": "Plane-wave PAW DFT in VASP 6.6.1, with the potentials In_d, Ga_d_GW, Zn, O and H, at 450 eV, in a periodic amorphous cell of about 72 metal atoms, made self-consistent at the one k-point (¼, ¼, ¼). Each run begins with a rough one in PBEsol, which in a charged cell gives a BRMIX warning, as it starts from neutral atoms. Every run is a single point at a structure that r²SCAN relaxed in our DFT code, in a cell that a learned potential had quenched. A defect's structure is a minimum from a search about one site. It needn't be the lowest there, nor its charge the stable one. The cell has one defect for about 100 O, and a uniform background cancels any charge. Its O are matched to the perfect film's by the least movement, which also names any vacant site, and a distance from the defect is from the nearest of that site and its H. r²SCAN and LAK are meta-GGAs, and HSE06 is a screened hybrid. A shift is a core electron's binding energy, as XPS sees it, less its element's mean in the perfect cell. An initial-state shift has no hole, and is that of the depth of r²SCAN's 1s level, for the metals too. A shift with the hole comes from the cost in total energy of taking an electron from one atom's O 1s, In 3d, Ga 2p or Zn 2p shell and out of the cell, while the valence electrons relax, without spin, and the atoms and the other core electrons are held. That cost less the 1s level's depth is set against its mean over eight O, or two atoms of that metal, drawn at random from the perfect cell, and the difference is added to the initial-state shift. A defect's cell is aligned with the perfect one on the levels of the half of the atoms that lie furthest from the defect. The atoms described are any hydroxyl's O, the nearest metal to any H on metal and, where electrons are trapped, the nearby metal or pair of metals whose spheres gain most s electrons in r²SCAN. Beside an H, those must also match the metals that hold the electrons in our DFT code. If that leaves no O or no metal, the most changed one is added, which is that within 4 Å whose 1s level the defect moves most, up or down. In, Ga and Zn count as bonded to O within 2.65, 2.35 and 2.5 Å, and to H within 2.45, 2.2 and 2.25, and H to O within 1.3.", "film's_making": "The film is modelled by 8 cubic, periodic and stoichiometric cells of 168 atoms, with no surface and no hydrogen of their own. A learned potential cooled each from a melt, at 10 K/ps from 1,900 to 700 K, at no pressure. r²SCAN relaxed the cells to zero pressure, though a cube keeps a shear stress of about 1 GPa, and aged them: it put a vacancy (neutral, and +2) or a proton at each O, or a hydride beside each metal atom, relaxed, undid that and relaxed again, and kept any form that was over 0.04 eV lower with no O–O or metal–metal bond. A wider search can still find lower ones. A sputtered or ALD film isn't made so, and its structure may differ.", "known_errors": "An initial-state shift can have the wrong sign beside a defect: in our first 450 or so defects, r²SCAN's hole added 0.4 to 1.0 eV at a hydroxyl, and took 0.3 to 1.0 eV from a metal with trapped electrons, 0.2 ± 0.1 from a hydride's metal and 0.1 ± 0.2 from an O beside a vacancy. Beside a charged defect that was alone, with no free carriers, the shifts would be roughly 0.2 eV higher for each positive charge and lower for each negative one, which can be 100% of them, and that isn't added. The few drawn atoms leave the zero of the shifts with a hole unsure by about 0.04 eV, or 8% of a shift of 0.5 eV. In five defects' cells, a cutoff of 600 eV or four k-points moved r²SCAN's shifts by at most 0.01 eV, or 2% of their mean size. Between gases, such shifts were within about 5% of those of PySCF with all electrons, though each metal had only two or three gases. No larger cell was tried, and no second code has repeated a film.", "lab_check": "Against hydroxyls' measured O 1s shifts in eight crystalline hydroxides and oxyhydroxides, r²SCAN's were 14% (0.16 eV) off on average, mostly too small, which passes our bar of 25%. LAK's and HSE06's were 12% off. In amorphous InGaZnO₄, ZnGa₂O₄ and ZnAl₂O₄, seven separations of O 1s from a metal's line, less the same in that metal's own oxide, were 92% (0.23 eV) off in r²SCAN, which misses that bar, though the sources themselves scatter by 0.1 to 0.3 eV. The shifts of metal–metal bonds in GaSe and InSe had the right sign and were 33% too small, but are too few for a test. No shift at a vacancy or a hydride was checked.", "series": "XPS shifts: added H atoms in amorphous InGaZnO₄", "cell": {"name": "cell 6, site 131", "atoms_with_no_defect": "In24 Ga24 Zn24 O96", "side_Å": 12.75, "film's_density_g/cm³": 5.84}, "charge": "+1", "hydrogen_is": "a hydroxyl", "atoms_within_4_Å_of_the_defect_or_described_below,_by_their_numbers_in_this_cell,_xyz_in_Å": "H 168: 0.00 0.00 0.00; O 100: -0.97 -0.04 0.08; O 85: 1.51 -1.77 -0.16; O 122: 0.28 -0.61 -2.25; Ga 47: -1.37 -1.11 -1.56; Zn 50: -1.40 1.59 1.18; Zn 66: -1.31 -1.67 1.35; O 144: 2.04 1.54 -0.13; O 160: 0.06 -0.98 2.57; Zn 49: 1.83 -1.33 1.68; Ga 37: 2.21 -0.84 -1.67; O 97: 0.19 1.89 2.26; O 131: -1.54 -2.62 -0.46; Ga 33: 1.99 1.62 1.70; O 141: -1.79 2.75 -0.25; O 143: -2.88 0.10 -1.86; O 104: -2.19 0.82 2.78; In 5: 0.62 -3.66 -0.32; O 126: 2.98 0.19 2.24; In 15: 0.53 0.99 -3.59; Ga 40: -3.00 1.89 -1.25; Ga 28: -0.38 0.55 3.73; O 124: 2.53 0.70 -2.88; O 139: -0.16 -3.56 1.73; In 19: 1.82 3.33 -1.25", "atoms": [{"line": "O 1s of atom 100", "is": "a hydroxyl's O", "neighbours_(and_how_many_O_each_metal_has)": "Ga at 2.01 Å (5 O), Zn at 2.01 Å (4 O), Zn at 2.10 Å (5 O); H at 0.971 Å", "from_the_defect_Å": 0.97, "in_the_perfect_film": "Ga at 1.96 Å (5 O), Zn at 1.96 Å (4 O), Ga at 2.02 Å (5 O), Zn at 2.09 Å (5 O)", "moved_from_there_Å": 0.81, "initial-state_shift_in_r²SCAN_eV": 0.66, "of_which_the_change_from_the_perfect_film_eV": 0.82, "shift_with_the_hole_eV": {"r²SCAN": 1.5, "LAK": 1.62, "HSE06": 1.49}}, {"line": "Ga 2p of atom 40", "is": "the most changed metal within 4 Å", "neighbours": "O at 1.79, 1.85, 1.86 and 1.89 Å; nearest metal Zn at 2.83 Å", "from_the_defect_Å": 3.77, "in_the_perfect_film": "O at 1.86, 1.95, 1.95, 1.96 and 1.96 Å; nearest metal Zn at 2.73 Å", "moved_from_there_Å": 0.41, "initial-state_shift_in_r²SCAN_eV": 0.38, "of_which_the_change_from_the_perfect_film_eV": 0.26, "shift_with_the_hole_eV": {"r²SCAN": 0.41, "LAK": 0.4, "HSE06": 0.42}}], "other_atoms_within_4_Å": {"columns": "the atom (and its neighbours), its distance from the defect in Å, its initial-state shift in r²SCAN, and the change in that from the perfect film, in eV", "rows": ["O 85 (InGaZn) 2.33 -0.60 0.14", "O 122 (In2Ga2) 2.35 -0.20 -0.03", "Ga 47 (5 O) 2.36 0.01 0.12", "Zn 50 (4 O) 2.43 0.00 -0.04", "Zn 66 (5 O) 2.52 -0.28 -0.12", "O 144 (InGaZn) 2.56 -0.20 0.08", "O 160 (InGaZn2) 2.75 -0.11 -0.12", "Zn 49 (4 O) 2.82 -0.43 0.07", "Ga 37 (5 O) 2.89 -0.51 0.03", "O 97 (InGa2Zn) 2.95 0.30 -0.18", "O 131 (InGaZn2) 3.07 -0.23 -0.23", "Ga 33 (4 O) 3.08 -0.22 -0.01", "O 141 (InGaZn, was InGaZn2) 3.29 0.21 -0.01", "O 143 (InGa2Zn) 3.43 1.06 0.61", "O 104 (Ga2Zn, was Ga2Zn2) 3.64 0.11 -0.14", "In 5 (6 O, was 5 O) 3.73 -0.12 0.22", "O 126 (InGaZn) 3.73 -0.10 0.10", "In 15 (6 O) 3.76 -0.65 0.00", "Ga 28 (6 O) 3.79 0.05 -0.10", "O 124 (InGa2) 3.89 -0.48 0.00", "O 139 (In3Zn, was In3) 3.97 -0.07 0.21", "In 19 (5 O) 3.99 -0.17 -0.02"]}, "initial-state_shifts_in_r²SCAN_of_the_cell's_95_O_other_than_a_hydroxyl's": {"mean_change_from_the_perfect_film_of_the_12_within_4_Å_eV": 0.03, "greatest_eV": {"here": 1.06, "at_the_same_sites_in_the_perfect_film": 0.78}, "number_over_+0.8_eV": {"here": 1, "at_the_same_sites_in_the_perfect_film": 0}}, "rough_addition_to_the_shifts_beside_the_defect_if_it_were_alone,_with_no_background_or_free_carriers,_as_a_point_charge_in_the_film's_calculated_static_permittivity_eV": 0.2, "mean_seconds_for_one_hole_on_16_vCPUs,_with_the_last_two_starting_from_r²SCAN's_orbitals": {"the start in PBEsol": 279, "r²SCAN": 593, "LAK": 562, "HSE06": 3088}, "run_times": ["r²SCAN ground state, with core levels and field gradients, in VASP, 2 runs (168 to 169 atoms): 497 to 627 s each on 16 vCPUs (AMD EPYC, Intel Xeon).", "single points with a core hole in r²SCAN, then LAK, then HSE06, in VASP, 2 runs (169 atoms): 3,320 to 5,728 s each on 16 vCPUs (AMD EPYC, Intel Xeon).", "LAK ground state, with core levels and field gradients, in VASP (169 atoms): 847 s on 16 vCPUs (Intel Xeon).", "HSE06 ground state, with core levels and field gradients, in VASP (169 atoms): 2,673 s on 16 vCPUs (AMD EPYC)."]}